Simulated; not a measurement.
{"material": "amorphous SiO₂/largely crystalline HfO₂ with an oxide layer of 50% Al and 50% Tc", "family": "dipole layers between amorphous silica and largely crystalline hafnia", "design": {"dopant": "Tc", "codopant": "Al", "share": 50}, "added_cations_1e14_per_cm2": {"Al": 3.63, "Tc": 3.63}, "method": "Learned potentials made this structure. NEP89 quenched the two films, and PET-MAD relaxed them, and then, with every mass set to 25 u, melted the middle of the stack at 5000 K, held it at 3200 K for 4.5 ps, cooled it to 1400 K in 9 ps and then to 100 K, and relaxed it. r²SCAN at 500 eV (PAW, Γ point, dipole correction) then relaxed it for up to 12 steps, towards 0.12 eV/Å. Atoms tagged 0 stayed where the potentials put them, and those tagged 2 moved as one body. The undoped stacks' and crystalline oxides' values were calculated beforehand in the DFT code, with the same PAW files. A threshold shift is the vacuum step of a blank, which is the same stack with a layer of HfO₂, less this stack's. In trials with Tc alone, no chain of bonds joined the silica to the hafnia in 8 of 11 cells. The shift of such a cell is that of two separate faces with the oxide between them, and not of a bonded gate stack.", "check_against_measurements": "This method missed its check: for six elements, differences between mean shifts were 0.32 V off, where 0.25 was allowed and predicting no change gives 0.44. That supports a large change's direction, and not its size. The other quantities are unchecked. Measured with Al alone, in other stacks: +40 mV for each 10¹⁴/cm² (Suarez-Segovia et al., IEEE Electron Device Letters), and +0.12 V for 0.56 nm of its oxide (Zheng et al., IEEE Transactions on Electron Devices, 2022). No measured shift was compared for Tc.", "limits": "There is no silicon channel, gate metal or fixed charge, and the layer was put at the interface by hand. The potentials have no explicit long-range electrostatics. PET-MAD's energies favour large dipoles more than r²SCAN's do, so it probably exaggerates differences between layers. The slab's free faces can set its gap. The melt's height is fixed by an assumed volume for each oxide, which the added thickness mostly repeats.", "note": "This is one small glass. Its step scatters from glass to glass by 0.6 to 1.2 V, depending on the layer, so only the mean of many is a prediction. A state's shares are as the DFT code divides it among the atoms, and another division would give other shares.", "zero_of_the_shifts": "The blank only adds HfO₂ to HfO₂, which should shift nothing, yet its vacuum step lies 0.26 ± 0.05 V from that of the stack with no layer, for an unknown cause. So the zero of these shifts is unsure by about that much, and those from the blank were mostly more negative than the measured ones.", "r2SCAN": {"vacuum_step_hafnia_less_silica_eV": -1.232, "slab_gap_eV": 2.062, "highest_filled_state_shares": {"O": 0.95, "Si": 0.0, "Hf": 0.05, "Tc": 0.0, "Al": 0.0}, "lowest_empty_state_shares": {"O": 0.48, "Si": 0.0, "Hf": 0.02, "Tc": 0.49, "Al": 0.01}, "threshold_shift_V": -0.318, "largest_force_left_eV_per_angstrom": 0.108, "dopants": {"Al": {"effective_coordination_number": 4.41, "oxygen_bond_angstrom": 1.81, "share_of_its_oxygens_on_Si": 0.0, "share_of_its_oxygens_on_Hf": 0.67}, "Tc": {"effective_coordination_number": 4.01, "oxygen_bond_angstrom": 1.727, "share_of_its_oxygens_on_Si": 0.0, "share_of_its_oxygens_on_Hf": 0.24}}, "Si_O_Si_bridges": 48, "oxygens_on_one_Si": 0, "O_O_bonds": 0}, "structure_from_the_learned_potentials": {"cell_angstrom": [10.5, 10.5, 31.0], "elements": "O O Si O O O O O O O Si O O O Si Si O O Si Si O O Si Si O O Si O Si Si O Si Si Si Si Si O Si Si O Si O Si O O O O O Si O O O O O O Si O O O O O O O Si O O Si O O O O O Hf O O Hf O O O O O Hf Hf Hf O Hf O O O O Hf O O O Hf O O Hf Hf O O O O O O O Hf O O O Hf Hf Hf O O O O O O O O Hf O O O Hf Hf Hf O Hf O Hf O O Hf O O O O Hf Hf Hf O O O O O O O O Tc O Al Al O O O O O O O Al Tc O Tc O Tc O Al O O O", "tags": "0101110100101101000010010111110001110000000001010000111101111101111110002112122122111122222122111122112112122111211221212211211212222112112212211111111111111111111111111111", "positions_angstrom": [[8.918, 8.432, 8.596], [2.965, 10.133, 12.483], [9.775, 1.052, 7.362], [7.876, 10.274, 10.4], [9.644, 8.291, 11.042], [5.411, 0.71, 11.272], [4.837, 8.443, 8.194], [9.83, 6.585, 13.186], [6.283, 1.078, 8.81], [0.777, 1.049, 6.775], [6.655, 7.98, 12.156], [5.702, 6.305, 5.766], [0.855, 10.447, 10.974], [4.823, 6.61, 10.173], [7.134, 6.383, 6.638], [1.316, 10.258, 12.523], [3.78, 4.45, 5.511], [2.109, 9.531, 5.65], [1.842, 8.138, 6.491], [5.511, 2.351, 8.164], [7.993, 8.437, 13.022], [2.535, 3.349, 7.464], [4.111, 5.93, 6.161], [7.893, 3.921, 10.614], [6.579, 3.515, 7.941], [0.362, 9.067, 13.156], [0.512, 1.286, 10.14], [3.954, 5.059, 11.999], [9.598, 8.115, 12.657], [8.417, 8.758, 10.085], [4.159, 5.885, 7.785], [8.142, 3.76, 7.663], [2.794, 3.078, 9.033], [0.765, 2.592, 12.68], [2.484, 4.549, 11.538], [10.188, 5.151, 12.508], [8.94, 2.442, 7.063], [2.239, 0.499, 6.348], [9.228, 8.556, 7.005], [8.087, 7.658, 6.236], [5.133, 6.892, 8.628], [8.111, 5.044, 6.638], [3.501, 2.99, 6.2], [4.367, 2.756, 9.233], [4.866, 2.257, 6.69], [10.491, 2.364, 11.243], [2.849, 6.98, 5.842], [6.415, 4.599, 10.768], [3.508, 9.333, 8.523], [3.264, 0.193, 7.629], [6.653, 6.576, 8.18], [2.259, 8.384, 8.06], [7.147, 7.88, 10.594], [1.154, 5.453, 11.821], [2.261, 3.144, 12.336], [4.321, 9.993, 11.539], [0.204, 7.961, 6.548], [2.457, 4.36, 9.933], [7.54, 2.332, 10.843], [6.11, 6.494, 12.532], [5.314, 8.9, 12.229], [0.927, 1.127, 13.364], [8.663, 4.085, 9.174], [6.772, 0.972, 10.378], [3.648, 9.65, 10.093], [8.901, 4.706, 11.618], [5.338, 5.642, 11.374], [1.877, 1.839, 9.492], [3.448, 7.054, 15.899], [9.102, 10.183, 6.753], [2.8, 1.732, 5.417], [9.939, 0.973, 8.982], [10.349, 7.932, 25.156], [4.854, 5.853, 17.905], [8.41, 6.039, 18.812], [6.848, 2.685, 25.158], [10.368, 10.344, 19.932], [1.601, 3.978, 25.53], [3.348, 1.209, 23.769], [5.108, 5.076, 21.931], [10.347, 9.184, 23.572], [3.349, 2.683, 25.156], [5.008, 1.04, 20.257], [1.616, 1.139, 20.236], [5.591, 8.584, 17.056], [6.822, 8.819, 21.481], [8.599, 1.539, 25.583], [3.348, 6.46, 23.771], [6.85, 6.459, 23.77], [8.597, 9.228, 25.53], [8.599, 5.347, 24.058], [8.497, 5.111, 21.829], [10.35, 6.462, 23.767], [1.598, 1.537, 25.581], [4.979, 6.355, 20.228], [8.474, 0.91, 15.187], [5.711, 0.463, 18.197], [3.37, 3.663, 21.519], [3.349, 7.933, 25.158], [5.098, 1.537, 25.582], [5.131, 10.277, 21.856], [3.31, 1.634, 15.538], [10.348, 1.211, 23.77], [2.864, 4.228, 16.451], [1.681, 5.028, 21.947], [5.099, 6.787, 25.582], [6.768, 5.267, 17.805], [6.848, 9.183, 23.574], [10.348, 3.934, 23.576], [1.815, 6.189, 18.099], [1.728, 6.233, 20.035], [8.702, 1.121, 20.234], [6.85, 7.932, 25.157], [3.316, 10.284, 19.981], [1.598, 2.508, 21.739], [5.094, 3.978, 25.531], [8.595, 3.979, 25.532], [10.032, 7.663, 19.27], [6.849, 1.21, 23.771], [10.399, 2.329, 19.907], [8.601, 6.787, 25.583], [5.098, 0.097, 24.058], [3.38, 7.551, 19.902], [5.091, 7.743, 21.778], [3.348, 3.933, 23.573], [6.806, 3.71, 21.428], [10.397, 3.688, 21.476], [1.597, 0.098, 24.055], [5.169, 2.514, 21.73], [5.098, 5.348, 24.058], [5.098, 9.227, 25.531], [8.597, 0.098, 24.058], [6.848, 3.932, 23.575], [8.565, 2.579, 21.632], [3.292, 8.896, 21.422], [1.597, 9.228, 25.529], [7.825, 6.666, 16.678], [8.615, 7.752, 21.393], [3.349, 9.182, 23.573], [10.349, 2.683, 25.158], [10.306, 9.028, 21.429], [1.598, 5.348, 24.058], [1.597, 6.787, 25.583], [8.655, 10.34, 21.941], [2.941, 9.538, 17.152], [10.468, 3.804, 13.433], [3.364, 4.99, 20.009], [1.979, 1.829, 17.943], [3.387, 2.236, 20.038], [10.3, 7.596, 16.589], [4.048, 8.696, 16.226], [4.688, 2.634, 17.72], [3.218, 5.83, 17.212], [8.996, 6.238, 20.488], [1.576, 10.321, 21.9], [6.789, 2.26, 19.786], [10.263, 2.692, 16.263], [6.31, 7.876, 19.557], [1.406, 7.808, 21.39], [4.269, 9.514, 14.794], [8.373, 1.304, 18.03], [6.504, 9.346, 18.474], [9.458, 1.236, 16.514], [8.193, 9.08, 17.739], [3.163, 2.55, 16.924], [7.101, 10.178, 20.017], [9.072, 7.545, 17.7], [6.474, 4.913, 19.8], [6.633, 2.01, 17.99], [10.431, 5.227, 20.183], [0.105, 0.022, 16.677], [7.014, 3.49, 17.137]]}, "structure_after_r2SCAN": {"cell_angstrom": [10.5, 10.5, 31.0], "elements": "O O Si O O O O O O O Si O O O Si Si O O Si Si O O Si Si O O Si O Si Si O Si Si Si Si Si O Si Si O Si O Si O O O O O Si O O O O O O Si O O O O O O O Si O O Si O O O O O Hf O O Hf O O O O O Hf Hf Hf O Hf O O O O Hf O O O Hf O O Hf Hf O O O O O O O Hf O O O Hf Hf Hf O O O O O O O O Hf O O O Hf Hf Hf O Hf O Hf O O Hf O O O O Hf Hf Hf O O O O O O O O Tc O Al Al O O O O O O O Al Tc O Tc O Tc O Al O O O", "tags": "0101110100101101000010010111110001110000000001010000111101111101111110002112122122111122222122111122112112122111211221212211211212222112112212211111111111111111111111111111", "positions_angstrom": [[8.918, 8.432, 8.596], [2.981, 10.107, 12.512], [9.775, 1.052, 7.362], [7.872, 10.27, 10.4], [9.648, 8.289, 11.035], [5.408, 0.706, 11.271], [4.837, 8.443, 8.194], [9.835, 6.577, 13.169], [6.283, 1.078, 8.81], [0.777, 1.049, 6.775], [6.661, 7.973, 12.151], [5.702, 6.305, 5.766], [0.876, 10.444, 10.976], [4.828, 6.611, 10.175], [7.134, 6.383, 6.638], [1.328, 10.248, 12.527], [3.78, 4.45, 5.511], [2.109, 9.531, 5.65], [1.842, 8.138, 6.491], [5.511, 2.351, 8.164], [7.999, 8.425, 13.018], [2.535, 3.349, 7.464], [4.111, 5.93, 6.161], [7.898, 3.916, 10.616], [6.579, 3.515, 7.941], [0.362, 9.06, 13.152], [0.521, 1.278, 10.138], [3.963, 5.042, 11.991], [9.603, 8.108, 12.648], [8.418, 8.757, 10.084], [4.159, 5.885, 7.785], [8.142, 3.76, 7.663], [2.794, 3.078, 9.033], [0.771, 2.58, 12.673], [2.49, 4.539, 11.536], [10.196, 5.135, 12.511], [8.94, 2.442, 7.063], [2.239, 0.499, 6.348], [9.228, 8.556, 7.005], [8.087, 7.658, 6.236], [5.133, 6.892, 8.628], [8.111, 5.044, 6.638], [3.501, 2.99, 6.2], [4.367, 2.756, 9.233], [4.866, 2.257, 6.69], [10.491, 2.352, 11.241], [2.849, 6.98, 5.842], [6.424, 4.603, 10.762], [3.508, 9.333, 8.523], [3.264, 0.193, 7.629], [6.653, 6.576, 8.18], [2.259, 8.384, 8.06], [7.159, 7.866, 10.592], [1.162, 5.439, 11.832], [2.266, 3.129, 12.322], [4.322, 9.986, 11.539], [0.204, 7.961, 6.548], [2.454, 4.361, 9.93], [7.535, 2.33, 10.844], [6.112, 6.49, 12.53], [5.323, 8.891, 12.208], [0.942, 1.121, 13.361], [8.663, 4.085, 9.174], [6.768, 0.968, 10.378], [3.639, 9.649, 10.096], [8.91, 4.686, 11.626], [5.343, 5.637, 11.371], [1.884, 1.836, 9.491], [3.903, 6.878, 16.216], [9.102, 10.183, 6.753], [2.8, 1.732, 5.417], [9.939, 0.973, 8.982], [10.826, 7.648, 25.462], [5.307, 5.624, 18.192], [8.863, 5.75, 19.102], [7.325, 2.4, 25.464], [10.843, 10.078, 20.236], [2.078, 3.693, 25.836], [3.825, 0.925, 24.075], [5.584, 4.797, 22.235], [10.824, 8.9, 23.878], [3.826, 2.399, 25.462], [5.478, 0.772, 20.565], [2.093, 0.882, 20.542], [6.089, 8.381, 17.295], [7.29, 8.554, 21.787], [9.076, 1.254, 25.889], [3.825, 6.176, 24.077], [7.327, 6.175, 24.076], [9.074, 8.943, 25.836], [9.076, 5.063, 24.364], [8.973, 4.844, 22.112], [10.826, 6.177, 24.073], [2.074, 1.252, 25.887], [5.445, 6.093, 20.544], [8.809, 0.754, 15.472], [6.196, 0.202, 18.505], [3.844, 3.394, 21.817], [3.826, 7.649, 25.464], [5.575, 1.253, 25.888], [5.608, 10.001, 22.154], [3.5, 1.445, 15.71], [10.825, 0.926, 24.076], [3.279, 4.032, 16.744], [2.159, 4.756, 22.247], [5.576, 6.503, 25.888], [7.208, 5.003, 18.094], [7.325, 8.898, 23.88], [10.825, 3.65, 23.882], [2.272, 5.966, 18.406], [2.203, 5.973, 20.343], [9.179, 0.857, 20.542], [7.327, 7.648, 25.463], [3.79, 10.02, 20.29], [2.076, 2.241, 22.04], [5.571, 3.694, 25.837], [9.072, 3.695, 25.838], [10.476, 7.373, 19.577], [7.326, 0.926, 24.077], [10.868, 2.07, 20.218], [9.078, 6.502, 25.889], [5.575, -0.188, 24.364], [3.852, 7.291, 20.227], [5.576, 7.463, 22.096], [3.825, 3.649, 23.879], [7.276, 3.448, 21.721], [10.864, 3.423, 21.779], [2.074, -0.187, 24.361], [5.646, 2.236, 22.025], [5.575, 5.063, 24.364], [5.575, 8.943, 25.837], [9.074, -0.186, 24.364], [7.325, 3.648, 23.881], [9.027, 2.31, 21.934], [3.76, 8.633, 21.733], [2.074, 8.944, 25.835], [8.298, 6.383, 16.955], [9.08, 7.484, 21.694], [3.826, 8.898, 23.879], [10.826, 2.399, 25.464], [10.774, 8.77, 21.743], [2.075, 5.063, 24.364], [2.074, 6.503, 25.889], [9.131, 10.078, 22.243], [3.504, 9.446, 17.318], [10.481, 3.789, 13.437], [3.839, 4.728, 20.31], [2.372, 1.657, 18.234], [3.863, 1.981, 20.316], [10.777, 7.29, 16.916], [4.568, 8.509, 16.435], [5.07, 2.277, 17.849], [3.671, 5.626, 17.511], [9.481, 5.985, 20.765], [2.051, 10.054, 22.204], [7.259, 2.005, 20.074], [10.655, 2.52, 16.493], [6.757, 7.629, 19.848], [1.865, 7.546, 21.688], [4.817, 9.226, 14.948], [8.862, 1.059, 18.3], [6.992, 9.085, 18.776], [9.878, 1.048, 16.74], [8.671, 8.8, 18.046], [3.517, 2.32, 17.133], [7.583, 9.917, 20.32], [9.528, 7.25, 18.0], [6.927, 4.657, 20.086], [7.105, 1.738, 18.289], [10.907, 4.958, 20.487], [0.534, -0.168, 16.806], [7.445, 3.22, 17.448]]}, "run_times": ["melt and quench of 2 cells with the learned potential PET-MAD, 64 runs (172 atoms): 3,551 to 6,414 s each on 4 vCPUs (AMD EPYC, Intel Xeon).", "r²SCAN relaxation, 128 runs (172 atoms): 168 to 1,793 s each on 16 vCPUs (AMD EPYC, Intel Xeon).", "HSE06 single point, 2 runs (172 atoms): 1,101 to 1,253 s each on 16 vCPUs (AMD EPYC, Intel Xeon)."]}